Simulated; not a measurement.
{"formula": "La5In2", "space_group": "Ibam", "property": "Bader charges", "method": {"name": "r²SCAN, with Bader's analysis of the density", "program": "our DFT code", "known_error": "In our tests on over 100 crystals, our DFT code's and VASP's mean charges of an element differed by 0.01 e in the median, and by about 0.3 e at most, in perchlorates, where our DFT code's match a calculation with all the electrons."}, "notes": ["Sites are numbered by element in the order of the structure's list, and are given only where an element's atoms differ by 0.05 e or more.", "A Bader charge is not an oxidation state: in a salt it's usually smaller, and in an alloy it also counts how the atoms share the space.", "Our own script averages the atoms' charges, and gives any maximum of the density on a bond between two like atoms of a non-metal or metalloid to those atoms.", "Electrons between the atoms, as in an electride, count as an atom's unless the density has a maximum there."], "caution": "The crystal's structure or ground state is in some doubt; see the notes after the results.", "values": {"mean_charges_e": {"La": 0.73, "In": -1.82}, "charges_of_unlike_sites_e": {"La1": 0.57, "La2": 0.75, "La3": 0.79}, "mean_basin_volumes_Å3": {"La": 30.8, "In": 41.0}}, "structure": {"cell": {"a": 8.675, "b": 15.528, "c": 7.009}, "sites": [["La", "4a", 0, 0, 0.25], ["La", "8g", 0, 0.2394, 0.25], ["La", "8j", 0.1612, 0.417, 0], ["In", "8j", 0.2321, 0.626, 0]], "relaxed_in": "r²SCAN", "starting_structure": "a calculated one from the Alexandria database"}, "ground_state": {"method": "r²SCAN", "program": "our DFT code", "energy_above_hull_meV_per_atom": 36, "magnetic_order": "antiferromagnetic", "kind_of_order_is_decided_in_this_method": false}, "notes_on_the_results": {"notes": ["The remaining notes are on the crystal's structure and ground state.", "The magnetic order is undecided, since the lowest states are too close to rank with confidence. DFT often gives a metal weak moments that the real one lacks, so this one's may not be real."]}, "run_times": {"this_property": ["Our DFT code, r²SCAN single point with Bader charges (28 atoms, 128 k-points, spin-polarised): 7.4 min on 16 vCPUs (AMD EPYC)."]}}